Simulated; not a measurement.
{"formula": "Ag2SO4", "space_group": "Fd-3m", "property": "Bader charges", "method": {"name": "r²SCAN, with Bader's analysis of the density", "program": "our DFT code", "known_error": "In our tests on over 100 crystals, our DFT code's and VASP's mean charges of an element differed by 0.01 e in the median, and by about 0.3 e at most, in perchlorates, where our DFT code's match a calculation with all the electrons."}, "notes": ["A Bader charge is not an oxidation state: in a salt it's usually smaller, and in an alloy it also counts how the atoms share the space.", "Our own script averages the atoms' charges, and gives any maximum of the density on a bond between two like atoms of a non-metal or metalloid to those atoms.", "The remaining notes are on the crystal's structure and ground state.", "r²SCAN puts Cu's and Ag's filled d levels too high, so such a compound's gap is typically 0.8 to 1.5 eV too narrow, and can close."], "caution": "The crystal's structure or ground state is in some doubt; see the notes after the results.", "values": {"mean_charges_e": {"Ag": 0.75, "S": 4.04, "O": -1.39}, "mean_basin_volumes_Å3": {"Ag": 16.6, "S": 3.5, "O": 12.7}}, "structure": {"origin_choice": 2, "cell": {"a": 8.874}, "sites": [["Ag", "16c", 0, 0, 0], ["S", "8b", 0.375, 0.375, 0.375], ["O", "32e", 0.2783, 0.2783, 0.2783]], "relaxed_in": "r²SCAN", "starting_structure": "a calculated one from the Open Quantum Materials Database"}, "ground_state": {"method": "r²SCAN", "program": "our DFT code", "energy_above_hull_meV_per_atom": 43, "magnetic_order": "none"}, "notes_on_the_results": {"notes": ["The remaining notes are on the crystal's structure and ground state.", "The crystal lies 43 meV per atom above another structure of this formula, one from the Materials Project in space group Fddd."]}, "run_times": {"this_property": ["Our DFT code, r²SCAN single point with Bader charges (14 atoms, 6×6×6 k-mesh): 28 s on 4 vCPUs (Intel Xeon)."]}}